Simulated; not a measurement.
{"formula": "CaTe", "space_group": "P6_3/mmc", "property": "band gap", "method": {"name": "HSE06, without phonons or spin–orbit coupling, but for the values that name the coupling", "program": "dft", "known_error": "In our tests on 150 semiconductors to which it gave 1 to 4 eV, HSE06 missed the measured gap by 0.3 eV on average, and was up to about 1 eV too narrow in ionic ones."}, "notes": ["The change that spin–orbit coupling makes to the gap is from HSE06 made self-consistent with it.", "In our tests on 16 gaps under 4 eV, HSE06 with the coupling was 0.2 eV narrower than measured on average, and it can be 1 eV narrower in an ionic crystal."], "structure": {"cell": {"a": 4.43, "c": 7.601}, "sites": [["Ca", "2a", 0, 0, 0], ["Te", "2c", "1/3", "2/3", 0.25]], "relaxed_in": "r²SCAN+rVV10", "starting_structure": "a calculated one from the Alexandria database"}, "values": {"band_gap_eV": 2.43, "gap_type": "indirect", "valence_top_at": "Γ", "conduction_bottom_at": "M", "least_direct_gap_eV": 2.84, "least_direct_gap_at": "Γ", "band_gap_with_spin_orbit_eV": 2.12, "least_direct_gap_with_spin_orbit_eV": 2.53}, "measured": ["Measured on CaTe (Fm-3m): optical gap 4.1 eV."], "ground_state": {"method": "r²SCAN+rVV10", "program": "dft", "energy_above_hull_meV_per_atom": 42, "band_gap_eV": 2.0, "band_gap_with_spin_orbit_eV": 1.72, "magnetic_order": "none"}, "notes_on_the_results": {"notes": ["The remaining notes are on the crystal's structure and ground state.", "The crystal lies 42 meV per atom above another structure of this formula, a measured one (COD 9008608) in space group Fm-3m."]}, "run_times": {"this_property": ["HSE06 single point with band energies (4 atoms, 75 k-points, bands at 1 k-point): 9 s on 16 vCPUs (AMD EPYC).", "HSE06 single point (4 atoms, 48 k-points): 7 s on 16 vCPUs (AMD EPYC).", "HSE06+SOC single point (4 atoms, 48 k-points): 18 s on 16 vCPUs (AMD EPYC).", "Together these used 9.1 vCPU-minutes."]}}